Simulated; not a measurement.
{"reaction": "[Sn(C₆H₅O₇)(OH)₃]²⁻ + 2 H⁺ + 2 e⁻ ⇌ [Sn(C₆H₄O₇)(H₂O)]²⁻ + 2 H₂O", "what": "Reduction of Sn(IV) with 1 × citrate, at a net charge of −2, to Sn(II), with a proton for each electron", "ligand": {"name": "citrate", "as_a_neutral_molecule": "C₆H₈O₇", "SMILES_without_its_movable_protons,_and_with_its_donors_numbered": "[O-:1]C(CC([O-:4])=[O:5])(CC([O-:6])=[O:7])C([O-:2])=[O:3]"}, "about": "An equilibrium in water at 25 °C and infinite dilution, of the sort that decides what wet etches, cleans and polishes dissolve and keep in solution. A complex here has one central atom, and is given in its lowest form found, with whatever number of bound waters that has. Ions and ligands are crossed to fill series, so many of these species would really precipitate, polymerise or react further, or form too slowly to be seen, and none of that is considered.", "series": ["Reduction of M(IV) with 1 × citrate, at a net charge of −2, to M(II), with a proton for each electron", "Reduction of Sn(IV) with 1 × L, at a net charge of −2, to Sn(II), with a proton for each electron", "Reduction of Sn(IV) with n × citrate, at a net charge of −2, to Sn(II), with a proton for each electron", "Reduction of Sn(IV) with 1 × citrate, at a net charge of q, to Sn(II), with a proton for each electron"], "method": {"solvent": "There are two models of the water, both inside a continuum. The fuller one gives each solute 12 explicit outer waters, beyond any that are bound to its centre. The other has no outer waters. The continuum has no hydrogen bonds, and hydrates small or highly charged ions too weakly, so without outer waters a reaction that neutralises charge is often too favourable by many powers of ten.", "structures": "The learned potential OrbMol-v2, with a cheap continuum and corrections from DFT, searched the number of bound waters, the donors, the protons' places, the shape and the conformation. The lowest forms were then relaxed in B3LYP-D4 by PySCF, in C-PCM water with SMD's radii, with def2-SVP on H to F, def2-TZVP on heavier atoms (less the main groups' f functions), and diffuse functions on N, chalcogens and halogens. They were ranked by their free energy in ωB97M-V, the main method, less 8 kJ/mol for each bound water, which is our estimate of its gain from outer waters. The lowest was given outer waters, as were any close second and any likely form with one or two more bound waters, which may last only among outer ones. The lowest of those was then taken, by that method and the potential's vibrations, or by DFT's own where those were in doubt. It's used in every method. The model with no outer waters uses the form from which that cluster was begun, which needn't be its own lowest. Except under its clusters, a species is described below as it is with no outer waters.", "outer_waters": "The learned potential searched about 250 arrangements of the outer waters on that form, and B3LYP-D4 relaxed the whole of the likeliest cluster in which the solute keeps its protons and ligands. Its vibrations are from one-sided differences of DFT's forces, less the potential's estimate of their anharmonic error. A solute X has the chemical potential of X(H₂O)₁₂, less that of (H₂O)₁₂ at a twelfth of the liquid's concentration. One minimum so stands for the liquid's many arrangements. Bound waters may come off as it relaxes, which leaves more than 12 outer ones, and those further ones are subtracted at water's own chemical potential. The solute's conformation isn't searched again among the waters, so it may keep an inner hydrogen bond that they would really open. A free ligand, or an ion with only water's ligands, usually has the mean of two or three independent searches. Any CCSD(T) value with outer waters is ωB97M-V's, plus what CCSD(T) changes in the reaction without them, in which each proton is for this counted as H₃O⁺ less H₂O. There is none if a species has another form among the waters.", "free_energies": "All methods share the terms for nuclear motion: a rigid rotor with B3LYP-D4's unscaled harmonic vibrations, from differences of its forces, with Grimme's free-rotor entropy for modes under about 100 cm⁻¹. Small imaginary wavenumbers, which waters' nearly free turns often give, count as real. The terms include the spin's multiplicity and the symmetry number, which for a complex and its clusters is that of its donors on the nearest ideal polyhedron, halved if it's chiral and its ligand isn't. A linear complex has the whole molecule's, if that is larger. Other forms, conformers and orbital degeneracy aren't counted. Solutes are at 1 mol/L, and water is the pure liquid.", "further_searches": "DFT also relaxed a form of [Sn(C₆H₄O₇)(H₂O)]²⁻ that was taken from a like ion or from a second search, and compared it with outer waters.", "energies": "Final energies are single points by PySCF, in the def2-TZVPD basis with density fitting, in SMD's continuum of water at 25 °C, with SMD18's radii for Br and I and at least 2 Å for each metal. Elements past Kr have def2's scalar-relativistic core potentials, and there is no other relativity, no spin–orbit coupling and no counterpoise correction. The second continuum is C-PCM, with 1.2 times the van der Waals radii (1.32 Å for H, and at least 2.4 Å for metals) and no surface tensions. The values in a vacuum are on the same structures. There most ions with two or more negative charges don't bind their last electrons, which only the basis holds in.", "water": "With outer waters, a water molecule's chemical potential is the step from (H₂O)₁₂ to (H₂O)₁₃, by the means of about 16 searches of each. Without them, it's that of one molecule in the continuum, at 55.34 mol/L.", "electrons": "The electron is at the standard hydrogen electrode, with H₂ gas at 1 bar calculated in the same method.", "properties": "Charges, spins and Wiberg's bond orders are of ωB97M-V's orbitals in SMD, in intrinsic atomic orbitals that are built on the free atoms' Hartree–Fock orbitals. The frontier levels are that calculation's too, where the lowest empty one is often a diffuse state, and the dipole is about the centre of mass.", "tests": "Of 464 species that were searched again with twice the starts, 13 came out over 14 kJ/mol lower with outer waters, which is 2.5 powers of ten in a constant, and 13 as much higher. The largest fall was 25 kJ/mol. Of 925 searches of outer waters on ions that had several, 1 ended over 25 kJ/mol above their middle one, or the lower of two. Such a stray is left out, but wouldn't be noticed in a complex with a ligand, which nearly always has only one. In 189 reactions with no outer waters, ωB97M-V/def2-QZVPPD was 2.9 kJ/mol from the main method on average (4.2% of their free energies' mean size). In 189 reactions with no outer waters, ωB97M-V by Psi4 was 0.9 kJ/mol from the main method on average (1.3% of their free energies' mean size).", "runs": "The runs below include those on rival forms, whose warnings needn't apply to the forms that are used."}, "results": [{"model": "with 12 outer waters", "equation": "[Sn(C₆H₅O₇)(OH)₃]²⁻ + 2 H⁺ + 2 e⁻ ⇌ [Sn(C₆H₄O₇)(H₂O)]²⁻ + 2 H₂O", "known_error": "Against 76 potentials that were measured, or follow from measured constants, ωB97M-V's values with 12 outer waters were 0.20 V off on average (34% of their mean size), with a mean error of +0.12. The other methods' average misses were: PBE0-D3(BJ) 0.19, r²SCAN-D4 0.31, CCSD(T) 0.08 (on 12). Between like-charged cases that differ only in the ion or the ligand, the 104 changes were off by 35% of their measured mean size, and 96% of the 83 of 0.2 V or more had the right sign. Within one oxidation state, the 46 changes were off by 14% of their measured mean size, and 100% of the 35 of 0.2 V or more had the right sign. The check of ωB97M-V, whose marks were 0.3 V, 50% and 85%, was passed. For the 2 with this case's charges, the mean error was −0.12. For the 4 with this ion, the mean error was −0.08. Too few have this ligand to give an error for those.", "scatter": "Independent searches of one solute's outer waters scatter by about 6 kJ/mol, which here is a standard deviation of about 0.04 in the value.", "standard potential against the hydrogen electrode, in V": {"ωB97M-V": 0.12, "PBE0-D3(BJ)": 0.2, "r²SCAN-D4": 0.04}, "agreement": "The 3 methods agree in sign, and span 0.16, or 133% of ωB97M-V's value. They share the structures and the model of the water, whose errors aren't in that spread."}, {"model": "with no outer waters", "equation": "[Sn(C₆H₅O₇)(OH)₃]²⁻ + 2 H⁺ + 2 e⁻ ⇌ [Sn(C₆H₄O₇)(H₂O)]²⁻ + 2 H₂O", "known_error": "Against 76 potentials that were measured, or follow from measured constants, ωB97M-V's values with no outer waters were 0.47 V off on average (83% of their mean size), with a mean error of +0.43. The other methods' average misses were: PBE0-D3(BJ) 0.36, r²SCAN-D4 0.27, LC-ωPBE-D3(BJ) 0.44, CCSD(T) 0.29 (on 12). Between like-charged cases that differ only in the ion or the ligand, the 104 changes were off by 29% of their measured mean size, and 99% of the 83 of 0.2 V or more had the right sign. Within one oxidation state, the 46 changes were off by 18% of their measured mean size, and 100% of the 35 of 0.2 V or more had the right sign. The check of ωB97M-V, whose marks were 0.3 V, 50% and 85%, was missed. For the 2 with this case's charges, the mean error was −0.19. For the 4 with this ion, the mean error was +0.70. Too few have this ligand to give an error for those.", "standard potential against the hydrogen electrode, in V": {"ωB97M-V": 0.14, "PBE0-D3(BJ)": 0.17, "r²SCAN-D4": 0.02, "LC-ωPBE-D3(BJ)": 0.02}, "agreement": "The 4 methods agree in sign, and span 0.15, or 107% of ωB97M-V's value. They share the structures and the model of the water, whose errors aren't in that spread.", "in_another_continuum": {"ωB97M-V in C-PCM": 0.05}}], "change_per_unit_of_pH_V": -0.059, "free_energy's_parts_kJ_per_mol, with H₂ as the reductant": {"ωB97M-V energy in a vacuum": 70.2, "ωB97M-V SMD solvation": -90.5, "B3LYP-D4 nuclear motion, with spin and symmetry": -5.9, "total with no outer waters": -26.2, "ωB97M-V change to the model with outer waters": 3.8, "total with 12 outer waters": -22.4}, "species": [{"species": "[Sn(C₆H₅O₇)(OH)₃]²⁻", "spin": "singlet", "coordination_number": 6, "shape": "octahedral", "opposite_each_other": ["OH and alcohol O of C₆H₅O₇", "OH and carboxyl O (like atom 2) of C₆H₅O₇", "OH and carboxyl O (like atom 4) of C₆H₅O₇"], "bonds_to_the_centre": [{"donor": "alcohol O of C₆H₅O₇", "B3LYP-D4_lengths_Å": [2.082], "ωB97M-V_bond_orders": [0.44]}, {"donor": "carboxyl O (like atom 4) of C₆H₅O₇", "B3LYP-D4_lengths_Å": [2.174], "ωB97M-V_bond_orders": [0.36]}, {"donor": "carboxyl O (like atom 2) of C₆H₅O₇", "B3LYP-D4_lengths_Å": [2.178], "ωB97M-V_bond_orders": [0.35]}, {"donor": "OH", "B3LYP-D4_lengths_Å": [2.034, 2.038, 2.044], "ωB97M-V_bond_orders": [0.58, 0.58, 0.57]}], "ωB97M-V_charges_e": {"Sn": 1.93, "C₆H₅O₇": -2.15, "OH, on average": -0.59}, "the_ligands'_movable_protons_are_on": {"carboxyl O (like atom 4)": 1}, "most_positive_proton": {"on": "O", "ωB97M-V_charge_e": 0.386, "B3LYP-D4_bond_length_Å": 1.023}, "ωB97M-V_levels_eV": {"highest filled": -9.641, "lowest empty": 0.575}, "ωB97M-V_dipole_D": 7.79, "ωB97M-V_SMD_solvation_energy_kJ_per_mol": -750.6, "B3LYP-D4_zero_point_energy_kJ_per_mol": 409.5, "symmetry_number": 0.5, "searched": {"relaxations by the learned potential": 308, "constitutions ranked by DFT": 32, "forms that DFT began to relax": 9}, "B3LYP-D4_harmonic_wavenumbers_cm⁻¹": "46 54 72 75 97 101 113 131 140 162 173 180 183 198 206 217 224 241 262 297 328 335 414 430 506 515 518 540 545 568 580 623 680 721 746 820 828 831 837 854 904 910 941 955 995 1071 1096 1166 1203 1272 1297 1323 1341 1370 1384 1399 1404 1501 1618 1666 1739 2752 3056 3059 3120 3161 3791 3792 3795", "B3LYP-D4_atoms_Å": "Sn 0.000 0.000 0.000; O 0.727 -0.237 -1.937; C 1.986 0.394 -2.096; C 3.109 -0.515 -1.566; C 3.026 -0.977 -0.113; O 1.930 -0.830 0.558; O 4.026 -1.516 0.385; C 2.212 0.661 -3.597; C 1.085 1.408 -4.285; O 1.268 2.178 -5.218; O -0.138 1.150 -3.848; C 2.006 1.735 -1.297; O 1.156 1.817 -0.331; O 2.817 2.623 -1.578; H 4.089 -0.037 -1.711; H 3.111 -1.433 -2.179; H 3.151 1.197 -3.768; H 2.287 -0.316 -4.103; O -1.708 0.828 -0.758; O -0.210 0.663 1.911; O -0.696 -1.903 0.217; H -0.051 0.523 -3.044; H -2.338 1.004 -0.043; H -0.670 -0.008 2.438; H -1.655 -1.919 0.073", "its_clusters_with_outer_waters": [{"hydrogen_bonds_given_to_the_outer_waters": 3, "hydrogen_bonds_taken_from_them": 12, "ωB97M-V_charge_on_them_e": -0.63, "B3LYP-D4_bonds_to_the_centre_Å": {"alcohol O of C₆H₅O₇": [2.087], "carboxyl O (like atom 4) of C₆H₅O₇": [2.15], "carboxyl O (like atom 2) of C₆H₅O₇": [2.153], "OH": [2.044, 2.046, 2.048]}, "ωB97M-V_chemical_potential_less_that_with_no_outer_waters_kJ_per_mol": -18.9}], "the_first_cluster's_B3LYP-D4_atoms_Å": "Sn 0.000 0.000 0.000; O 1.104 -0.674 -1.638; C 2.340 0.026 -1.726; C 3.380 -0.574 -0.759; C 2.956 -0.812 0.682; O 1.785 -0.486 1.095; O 3.779 -1.339 1.458; C 2.871 -0.102 -3.166; C 1.900 0.339 -4.239; O 2.252 0.886 -5.275; O 0.621 0.065 -4.019; C 2.094 1.524 -1.371; O 1.090 1.757 -0.601; O 2.833 2.408 -1.818; H 4.284 0.054 -0.738; H 3.694 -1.553 -1.152; H 3.811 0.447 -3.289; H 3.077 -1.169 -3.353; O -1.615 0.539 -1.134; O -0.615 0.993 1.682; O -0.700 -1.837 0.559; H 0.536 -0.321 -3.084; H -2.289 0.938 -0.543; H -0.612 0.372 2.434; H -1.488 -2.066 0.026; O -2.819 -1.906 -1.447; H -2.467 -2.355 -2.230; H -2.442 -0.992 -1.488; O -0.373 -1.609 3.262; H -1.059 -1.991 3.828; H -0.641 -1.829 2.336; O 6.240 -2.193 0.552; H 6.682 -2.555 1.334; H 5.364 -1.881 0.882; O -1.448 2.814 -2.671; H -1.435 1.992 -2.121; H -1.514 2.489 -3.597; O -1.317 1.848 -5.312; H -0.603 2.482 -5.557; H -0.816 1.071 -5.003; O 0.907 4.186 -3.028; H 0.086 3.682 -2.802; H 1.626 3.702 -2.576; O 0.951 3.437 -5.692; H 1.482 2.618 -5.685; H 0.992 3.755 -4.755; O 2.158 -2.916 3.185; H 1.319 -2.419 3.303; H 2.750 -2.300 2.702; O -3.134 1.752 0.990; H -2.242 1.563 1.379; H -3.153 2.712 0.860; O 0.839 3.184 2.406; H 0.315 2.384 2.148; H 0.467 3.456 3.257; O 1.584 -3.419 -1.833; H 1.475 -3.707 -0.900; H 1.397 -2.456 -1.795; O 0.929 -3.994 0.837; H 0.310 -3.227 0.738; H 1.464 -3.750 1.623"}, {"species": "[Sn(C₆H₄O₇)(H₂O)]²⁻", "spin": "singlet", "coordination_number": 4, "shape": "distorted seesaw", "bonds_to_the_centre": [{"donor": "alcohol O of C₆H₄O₇", "B3LYP-D4_lengths_Å": [2.078], "ωB97M-V_bond_orders": [0.57]}, {"donor": "carboxyl O (like atom 2) of C₆H₄O₇", "B3LYP-D4_lengths_Å": [2.198], "ωB97M-V_bond_orders": [0.42]}, {"donor": "carboxyl O (like atom 4) of C₆H₄O₇", "B3LYP-D4_lengths_Å": [2.322], "ωB97M-V_bond_orders": [0.34]}, {"donor": "H₂O", "B3LYP-D4_lengths_Å": [2.71], "ωB97M-V_bond_orders": [0.16]}], "ωB97M-V_charges_e": {"Sn": 1.08, "C₆H₄O₇": -3.09, "H₂O": 0.01}, "most_positive_proton": {"on": "O", "ωB97M-V_charge_e": 0.407, "B3LYP-D4_bond_length_Å": 0.969}, "ωB97M-V_levels_eV": {"highest filled": -9.048, "lowest empty": 0.87}, "ωB97M-V_dipole_D": 15.36, "ωB97M-V_SMD_solvation_energy_kJ_per_mol": -779.5, "B3LYP-D4_zero_point_energy_kJ_per_mol": 338.0, "symmetry_number": 0.5, "searched": {"relaxations by the learned potential": 308, "constitutions ranked by DFT": 32, "forms that DFT began to relax": 9}, "other_forms": [{"form": "[Sn(C₆H₄O₇)]²⁻", "spin": "singlet", "shape": "trigonal pyramidal", "donors": {"alcohol O of C₆H₄O₇": 1, "carboxyl O (like atom 4) of C₆H₄O₇": 1, "carboxyl O (like atom 2) of C₆H₄O₇": 1}, "free_energy_above_it_with_no_outer_waters_kJ_per_mol": {"ωB97M-V": 13.6, "PBE0-D3(BJ)": 11.3, "r²SCAN-D4": 16.4, "LC-ωPBE-D3(BJ)": 9.7}}, {"form": "[Sn(C₆H₅O₇)(OH)]²⁻", "spin": "singlet", "shape": "seesaw", "donors": {"alcohol OH of C₆H₅O₇": 1, "carboxyl O (like atom 4) of C₆H₅O₇": 1, "carboxyl O (like atom 2) of C₆H₅O₇": 1, "OH": 1}, "the_ligands'_movable_protons_are_on": {"alcohol O, bound to the centre": 1}, "free_energy_above_it_with_no_outer_waters_kJ_per_mol": {"ωB97M-V": 25.2, "PBE0-D3(BJ)": 20.7, "r²SCAN-D4": 22.1, "LC-ωPBE-D3(BJ)": 23.1}}, {"form": "[Sn(C₆H₄O₇)(H₂O)]²⁻", "spin": "singlet", "shape": "trigonal pyramidal", "donors": {"alcohol O of C₆H₄O₇": 1, "carboxyl O (like atom 2) of C₆H₄O₇": 1, "H₂O": 1}, "free_energy_above_it_with_no_outer_waters_kJ_per_mol": {"ωB97M-V": 33.6, "PBE0-D3(BJ)": 28.3, "r²SCAN-D4": 30.0, "LC-ωPBE-D3(BJ)": 31.4}}], "B3LYP-D4_harmonic_wavenumbers_cm⁻¹": "33 38 66 82 102 113 128 155 190 196 223 242 260 267 300 304 310 375 416 446 518 528 546 612 617 691 704 724 751 822 846 907 919 941 950 1076 1085 1175 1202 1262 1304 1325 1363 1378 1394 1401 1428 1552 1579 1591 1635 3049 3058 3107 3111 3303 3812", "B3LYP-D4_atoms_Å": "Sn 0.000 0.000 0.000; O 0.736 1.736 0.873; C 2.025 2.060 0.404; C 1.905 2.909 -0.884; C 1.145 2.301 -2.067; O 1.224 2.895 -3.162; O 0.443 1.234 -1.916; C 2.758 2.858 1.485; C 2.938 2.141 2.829; O 2.866 0.875 2.872; O 3.189 2.867 3.829; C 2.847 0.787 0.031; O 2.172 -0.301 -0.150; O 4.069 0.862 -0.151; H 2.899 3.212 -1.248; H 1.372 3.838 -0.621; H 2.211 3.796 1.661; H 3.762 3.143 1.134; O 0.836 -0.870 2.427; H 1.552 -0.202 2.588; H 0.164 -0.688 3.101", "forms_compared_with_outer_waters": {"about": "Each is from its own search, and as DFT left it. Their free energies are by ωB97M-V and B3LYP-D4's vibrations, since the learned potential's were in doubt here.", "forms": [{"form": "[Sn(C₆H₄O₇)(H₂O)]²⁻", "spin": "singlet", "shape": "seesaw", "donors": {"alcohol O of C₆H₄O₇": 1, "carboxyl O (like atom 4) of C₆H₄O₇": 1, "carboxyl O (like atom 2) of C₆H₄O₇": 1, "H₂O": 1}, "free_energy_kJ_per_mol": 0}, {"form": "[Sn(C₆H₄O₇)]²⁻", "spin": "singlet", "shape": "trigonal pyramidal", "donors": {"alcohol O of C₆H₄O₇": 1, "carboxyl O (like atom 4) of C₆H₄O₇": 1, "carboxyl O (like atom 2) of C₆H₄O₇": 1}, "free_energy_kJ_per_mol": 33}, {"form": "[Sn(C₆H₅O₇)(OH)]²⁻", "spin": "singlet", "shape": "seesaw", "donors": {"alcohol OH of C₆H₅O₇": 1, "carboxyl O (like atom 4) of C₆H₅O₇": 1, "carboxyl O (like atom 2) of C₆H₅O₇": 1, "OH": 1}, "the_ligands'_movable_protons_are_on": {"alcohol O, bound to the centre": 1}, "free_energy_kJ_per_mol": 40}, {"form": "[Sn(C₆H₅O₇)(OH)(H₂O)]²⁻", "spin": "singlet", "shape": "square pyramidal", "donors": {"alcohol OH of C₆H₅O₇": 1, "carboxyl O (like atom 4) of C₆H₅O₇": 1, "carboxyl O (like atom 2) of C₆H₅O₇": 1, "OH": 1, "H₂O": 1}, "the_ligands'_movable_protons_are_on": {"alcohol O, bound to the centre": 1}, "free_energy_kJ_per_mol": 51}]}, "its_clusters_with_outer_waters": [{"hydrogen_bonds_given_to_the_outer_waters": 1, "hydrogen_bonds_taken_from_them": 10, "ωB97M-V_charge_on_them_e": -0.63, "B3LYP-D4_bonds_to_the_centre_Å": {"alcohol O of C₆H₄O₇": [2.092], "carboxyl O (like atom 2) of C₆H₄O₇": [2.212], "carboxyl O (like atom 4) of C₆H₄O₇": [2.363], "H₂O": [2.568]}, "ωB97M-V_chemical_potential_less_that_with_no_outer_waters_kJ_per_mol": -33.1}], "the_first_cluster's_B3LYP-D4_atoms_Å": "Sn 0.000 0.000 0.000; O 0.799 1.813 0.671; C 2.012 2.154 0.040; C 1.713 2.949 -1.252; C 0.806 2.281 -2.282; O 0.668 2.879 -3.383; O 0.212 1.183 -2.035; C 2.848 3.020 0.986; C 3.319 2.363 2.279; O 3.166 1.114 2.452; O 3.865 3.123 3.125; C 2.817 0.887 -0.371; O 2.162 -0.226 -0.409; O 4.009 0.971 -0.698; H 2.646 3.231 -1.763; H 1.220 3.891 -0.963; H 2.256 3.907 1.259; H 3.744 3.399 0.474; O 1.080 -0.685 2.227; H 1.842 -0.056 2.243; H 0.572 -0.458 3.041; O -0.106 2.574 3.092; H 0.279 2.306 2.216; H -0.051 1.773 3.653; O 2.877 0.109 5.016; H 3.231 -0.805 4.894; H 3.019 0.523 4.129; O 4.820 2.150 5.514; H 4.520 2.512 4.644; H 4.250 1.362 5.610; O 4.008 -2.336 4.315; H 4.514 -1.860 3.613; H 3.298 -2.782 3.804; O 1.576 4.440 4.257; H 0.951 3.791 3.852; H 2.448 4.130 3.944; O 3.723 -2.424 0.315; H 3.152 -2.851 0.989; H 3.169 -1.689 -0.032; O 5.549 3.109 -1.514; H 4.966 2.378 -1.204; H 5.875 2.811 -2.376; O -1.054 1.794 -5.206; H -1.404 0.980 -4.817; H -0.436 2.151 -4.518; O 2.079 -3.197 2.459; H 1.628 -2.317 2.391; H 1.374 -3.861 2.469; O 5.108 -0.888 2.207; H 4.504 -0.119 2.288; H 4.704 -1.430 1.489; O 0.195 0.231 4.651; H 1.138 0.144 4.952; H -0.355 -0.196 5.324; O 1.929 5.246 -3.922; H 1.528 5.540 -4.753; H 1.476 4.390 -3.716"}], "run_times": ["a search by a learned potential (OrbMol-v2, with a cheap continuum), with single points and forces by B3LYP-D4 in C-PCM water in PySCF, 2 runs (30 to 31 atoms): 1,095 to 1,238 s each on 16 vCPUs (AMD EPYC).", "relaxation of the likeliest forms by B3LYP-D4 in C-PCM water, in PySCF, 2 runs (21 to 28 atoms): 125 to 805 s each on 16 vCPUs (AMD EPYC).", "a search by a learned potential (OrbMol-v2, with a cheap continuum), with single points by B3LYP-D4 in C-PCM water in PySCF (3 atoms): 18 s on 8 vCPUs (AMD EPYC).", "relaxation of the likeliest forms by B3LYP-D4 in C-PCM water, in PySCF (3 atoms): 17 s on 4 vCPUs (AMD EPYC).", "vibrations by B3LYP-D4 in C-PCM water, in PySCF, 2 runs (2 to 3 atoms): 5 to 7 s each on 4 vCPUs (AMD EPYC).", "def2-TZVPD single points in PySCF, in four functionals in SMD water, and in ωB97M-V also in C-PCM and a vacuum, 4 runs (2 to 18 atoms): 5 to 914 s each on 4 vCPUs (AMD EPYC).", "def2-TZVPD single points in PySCF, in four functionals in SMD water, and in ωB97M-V also in C-PCM and a vacuum, 7 runs (21 to 28 atoms): 512 to 1,181 s each on 8 vCPUs (AMD EPYC, Intel Xeon).", "vibrations by B3LYP-D4 in C-PCM water, in PySCF, 5 runs (18 to 25 atoms): 491 to 1,789 s each on 16 vCPUs (AMD EPYC, Intel Xeon).", "a search of outer waters by a learned potential (OrbMol-v2, with a cheap continuum), 5 runs (54 to 61 atoms): 1,022 to 1,389 s each on 32 vCPUs (AMD EPYC).", "relaxation with outer waters by B3LYP-D4 in C-PCM water, in PySCF, 4 runs (57 to 61 atoms): 723 to 1,132 s each on 32 vCPUs (AMD EPYC).", "vibrations with outer waters by B3LYP-D4 in C-PCM water, in PySCF, 16 runs (54 to 61 atoms): 1,828 to 4,515 s each on 32 vCPUs (AMD EPYC, Intel Xeon).", "def2-TZVPD single points in PySCF, in three functionals in SMD water, 5 runs (54 to 61 atoms): 897 to 1,439 s each on 32 vCPUs (AMD EPYC, Intel Xeon).", "relaxation of the likeliest forms by B3LYP-D4 in C-PCM water, in PySCF (24 atoms): 1,266 s on 8 vCPUs (AMD EPYC).", "a search for forms with more bound waters by a learned potential (OrbMol-v2, with a cheap continuum), with single points by B3LYP-D4 in C-PCM water in PySCF (24 atoms): 76 s on 8 vCPUs (AMD EPYC).", "relaxation with outer waters by B3LYP-D4 in C-PCM water, in PySCF (54 atoms): 2,336 s on 16 vCPUs (AMD EPYC).", "relaxation by B3LYP-D4 in C-PCM water, in PySCF (2 atoms): 17 s on 4 vCPUs (AMD EPYC)."]}